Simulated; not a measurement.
{"material": "Pm-3m FeNi₃(110) on C2/m NbTe₂(20-1)", "family": "joints between two conductors", "design": {"substrate": "NbTe2", "film": "FeNi3", "fit": 1}, "method": "One abrupt interface between two stoichiometric slabs in vacuum, at 0 K, with the film strained to the substrate. Indices are on the axes of each space group's standard setting. Each crystal was relaxed beforehand in r²SCAN+rVV10 in VASP. The learned potential PET-MAD ranked its faces and endings, and with D3 chose the arrangement, and but for magnetic metals and some other magnets set the film's thinning and inner displacements and each slab's far face, which DFT holds as they are. r²SCAN+rVV10 in our DFT code (PAW, 480 eV, dipole correction) relaxed up to 6 Å on each side of the interface, and the same atoms of each slab alone, for up to three pairs of endings. The values are those of the pair with the highest work of separation less the cost of its two cuts, which is the potential's less what the bare slabs gain in DFT.", "check_against_measurements": {"summary": "The works were compared with published values for 30 pairs. The 6 pairs of solid elements, whose values rest on estimated surface energies, were 0.27 J/m² off (root mean square), but the 24 of a metal on a carbide, nitride or boride, mostly measured as liquid drops and then raised by 28% (the median by which the solid metals' calculated surface energies exceed their liquids' measured surface tensions), were 1.3 J/m² too high on average, and their differences hardly beat predicting none (1.15 against 1.26 J/m²). The work functions of 41 faces, nearly all of elements, were 0.31 eV off, and 0.11 eV too low on average. Works between other compounds, and the distance, are unchecked. About a fifth of the library was added after this comparison: most of its magnets, ordered alloys and semimetals, every crystal of over 24 atoms, and those with Pr, Nd or a noble gas.", "properties": {"work of separation": {"bar": "missed, with an error in a change of 1.18 J/m², against a bar of 0.45 and 1.44 for predicting no change", "least_change_taken_as_resolved": "1.45 J/m²"}, "contact potential": {"bar": "missed, with an error in a change of 0.41 eV, against a bar of 0.30 and 0.82 for predicting no change", "least_change_taken_as_resolved": "0.45 eV"}}}, "warnings": ["Nothing tests how far the two crystals would react in time, or whether this interface could be grown. Other faces, endings or oxygen contents can give very different values."], "substrate": {"formula": "NbTe2", "space_group": "C2/m", "lattice_lengths_A": [14.805, 3.678, 9.427], "face": "(20-1)", "cells_in_the_ending": 1, "outer_planes_before_relaxing": "Te₂, Te at 0.6 Å, Nb₃ at 2.0 Å", "on_the_relaxed_bare_face": "each element's outermost atom lies at a depth of 0.0 Å for Te and 1.9 Å for Nb", "bare_work_function_eV": 5.08}, "film": {"formula": "FeNi3", "space_group": "Pm-3m", "lattice_lengths_A": [3.505, 3.505, 3.505], "face": "(110)", "cells_in_the_ending": 1, "outer_planes_before_relaxing": "Ni₂, FeNi at 1.2 Å, Ni₂ at 2.5 Å", "on_the_relaxed_bare_face": "each element's outermost atom lies at a depth of 0.0 Å for Ni and 1.1 Å for Fe", "note": "The lattice lengths are the unstrained crystal's, and the bare levels the strained film's.", "bare_work_function_eV": 4.4}, "fit": "4 cells of FeNi₃(110) on 2 of NbTe₂(20-1), with [001] along [010], in 71.6 Å² and 116 atoms; the film is strained by +5.0% and −1.8% in the plane and −1.7% along its normal", "values": {"work_of_separation_J_per_m2": 1.75, "shortest_distance_across_A": 2.37, "contact_potential_eV": -0.68}, "standard_errors": {}, "definitions": {"work_of_separation_J_per_m2": "The energy to part the interface into two relaxed slabs, with the film still strained.", "shortest_distance_across_A": "The shortest distance between an atom of the substrate and one of the film.", "contact_potential_eV": "The film's work function less the substrate's, on the bare faces that join."}, "search": ["the learned potential PET-MAD, with D3's dispersion, relaxed 32 placings of 2 pairs of endings, and has a work of separation of 1.97 J/m² for this one", "NbTe₂ ends, before relaxing and in one cell of its face, in Te₂, Te at 0.6 Å, Nb₃ at 2.0 Å", "FeNi₃ ends, before relaxing and in one cell of its face, in Ni₂, FeNi at 1.2 Å, Ni₂ at 2.5 Å", "the potential has no spin, and was given Cr in place of Fe", "in the search, ferromagnetic FeNi₃ kept its bulk's structure throughout"], "other_endings": ["in the same DFT with FeNi₃ ending in FeNi, Ni₂ at 1.2 Å, FeNi at 2.5 Å, which ranks 0.19 J/m² behind: contact potential −0.93 eV and work of separation 1.51 J/m², with a bare work function of 4.15 eV for FeNi₃ and Ni–Te nearest across (its joined cell's furthest atom, of Te, moved 0.27 Å)"], "bonding": "shortest distance across 2.37 Å (Ni–Te, the film's atom first); contacts within 1.17 times their covalent radii and 0.7 Å of both atoms' shortest: Ni–Te 19.5 per nm² at 2.37–3.01 Å, Fe–Te 1.4 per nm² at 2.87 Å", "structure": {"cell_A": [[3.678, 0.0, 0.0], [0.0, 19.471, 0.0], [0.0, 0.0, 38.4]], "symbols": "Te Te Te Nb Nb Nb Te Te Te Te Te Te Nb Nb Nb Te Te Te Te Te Te Nb Nb Nb Te Te Te Te Te Te Nb Nb Nb Te Te Te Fe Ni Ni Ni Fe Ni Ni Ni Fe Ni Ni Ni Fe Ni Ni Ni Fe Ni Ni Ni Fe Ni Ni Ni Fe Ni Ni Ni Fe Ni Ni Ni Fe Ni Ni Ni Fe Ni Ni Ni Fe Ni Ni Ni Fe Ni Ni Ni Fe Ni Ni Ni Fe Ni Ni Ni Fe Ni Ni Ni Fe Ni Ni Ni Fe Ni Ni Ni Fe Ni Ni Ni Fe Ni Ni Ni Fe Ni Ni Ni", "substrate_atoms": 36, "positions_from_the_learned_potential_A": [[3.68, 8.59, 7.42], [1.83, 5.5, 7.46], [3.67, 2.14, 7.95], [1.84, 9.27, 9.34], [3.67, 6.5, 9.39], [1.84, 3.72, 9.46], [1.84, 1.11, 10.82], [1.84, 7.47, 11.31], [3.68, 4.41, 11.36], [0.01, 2.07, 14.25], [0.0, 8.9, 14.17], [1.84, 5.35, 14.58], [1.85, 2.89, 16.14], [0.0, 19.34, 16.1], [0.0, 6.94, 15.99], [0.01, 4.46, 17.78], [1.84, 0.93, 17.92], [1.84, 7.69, 17.81], [1.84, 18.33, 7.42], [3.67, 15.23, 7.46], [1.84, 11.88, 7.95], [0.0, 19.0, 9.34], [1.83, 16.24, 9.39], [3.67, 13.46, 9.46], [3.67, 10.85, 10.82], [3.67, 17.2, 11.31], [1.84, 14.14, 11.36], [1.85, 11.93, 14.22], [1.84, 18.39, 14.21], [0.01, 15.08, 14.79], [0.01, 12.45, 16.19], [1.84, 9.87, 16.1], [1.85, 16.66, 16.27], [1.84, 14.1, 17.6], [3.68, 10.79, 18.38], [0.01, 17.36, 18.26], [0.01, 0.89, 30.98], [0.01, 17.93, 30.98], [1.85, 19.15, 29.76], [1.85, 2.11, 29.76], [0.01, 3.33, 28.54], [0.01, 0.89, 28.54], [1.85, 2.11, 27.32], [1.85, 19.15, 27.32], [0.01, 0.89, 26.11], [0.01, 3.33, 26.11], [1.85, 19.15, 24.89], [1.85, 2.11, 24.89], [0.01, 3.33, 23.67], [0.01, 0.89, 23.67], [1.85, 2.11, 22.45], [1.85, 19.15, 22.45], [0.01, 0.89, 21.24], [0.01, 3.33, 21.24], [1.85, 19.15, 20.02], [1.85, 2.11, 20.02], [0.01, 15.5, 30.98], [0.01, 13.06, 30.98], [1.85, 14.28, 29.76], [1.85, 16.71, 29.76], [0.01, 17.93, 28.54], [0.01, 15.5, 28.54], [1.85, 16.71, 27.32], [1.85, 14.28, 27.32], [0.01, 15.5, 26.11], [0.01, 17.93, 26.11], [1.85, 14.28, 24.89], [1.85, 16.71, 24.89], [0.01, 17.93, 23.67], [0.01, 15.5, 23.67], [1.85, 16.71, 22.45], [1.85, 14.28, 22.45], [0.01, 15.5, 21.24], [0.01, 17.93, 21.24], [1.85, 14.28, 20.02], [1.85, 16.71, 20.02], [0.01, 10.63, 30.98], [0.01, 8.19, 30.98], [1.85, 9.41, 29.76], [1.85, 11.84, 29.76], [0.01, 13.06, 28.54], [0.01, 10.63, 28.54], [1.85, 11.84, 27.32], [1.85, 9.41, 27.32], [0.01, 10.63, 26.11], [0.01, 13.06, 26.11], [1.85, 9.41, 24.89], [1.85, 11.84, 24.89], [0.01, 13.06, 23.67], [0.01, 10.63, 23.67], [1.85, 11.84, 22.45], [1.85, 9.41, 22.45], [0.01, 10.63, 21.24], [0.01, 13.06, 21.24], [1.85, 9.41, 20.02], [1.85, 11.84, 20.02], [0.01, 5.76, 30.98], [0.01, 3.33, 30.98], [1.85, 4.54, 29.76], [1.85, 6.98, 29.76], [0.01, 8.19, 28.54], [0.01, 5.76, 28.54], [1.85, 6.98, 27.32], [1.85, 4.54, 27.32], [0.01, 5.76, 26.11], [0.01, 8.19, 26.11], [1.85, 4.54, 24.89], [1.85, 6.98, 24.89], [0.01, 8.19, 23.67], [0.01, 5.76, 23.67], [1.85, 6.98, 22.45], [1.85, 4.54, 22.45], [0.01, 5.76, 21.24], [0.01, 8.19, 21.24], [1.85, 4.54, 20.02], [1.85, 6.98, 20.02]], "relaxed_positions_A": [[3.68, 8.59, 7.42], [1.83, 5.5, 7.46], [3.67, 2.14, 7.95], [1.84, 9.27, 9.34], [3.67, 6.5, 9.39], [1.84, 3.72, 9.46], [1.84, 1.11, 10.82], [1.84, 7.47, 11.31], [3.68, 4.41, 11.36], [0.0, 2.01, 14.21], [0.0, 8.81, 14.18], [1.84, 5.31, 14.63], [1.84, 2.8, 16.08], [0.0, 19.33, 16.12], [0.0, 6.91, 16.05], [0.0, 4.41, 17.76], [1.84, 0.93, 17.98], [1.84, 7.57, 17.92], [1.84, 18.33, 7.42], [3.67, 15.23, 7.46], [1.84, 11.88, 7.95], [0.0, 19.0, 9.34], [1.83, 16.24, 9.39], [3.67, 13.46, 9.46], [3.67, 10.85, 10.82], [3.67, 17.2, 11.31], [1.84, 14.14, 11.36], [1.84, 11.85, 14.2], [1.84, 18.36, 14.23], [0.0, 15.07, 14.79], [0.0, 12.43, 16.15], [1.84, 9.76, 16.13], [1.84, 16.62, 16.29], [1.84, 14.02, 17.67], [3.68, 10.71, 18.29], [0.0, 17.39, 18.26], [0.01, 0.9, 30.96], [0.01, 17.93, 30.96], [1.85, 19.15, 29.74], [1.85, 2.11, 29.74], [0.01, 3.33, 28.52], [0.01, 0.9, 28.52], [1.85, 2.11, 27.3], [1.85, 19.15, 27.3], [0.01, 0.9, 26.09], [0.01, 3.33, 26.09], [1.85, 19.15, 24.89], [1.85, 2.12, 24.88], [0.01, 3.34, 23.62], [0.01, 0.9, 23.67], [1.85, 2.13, 22.47], [1.85, 19.15, 22.49], [0.01, 0.92, 21.21], [0.01, 3.35, 21.2], [1.85, 19.18, 20.14], [1.85, 2.15, 20.13], [0.01, 15.5, 30.96], [0.01, 13.07, 30.96], [1.85, 14.28, 29.74], [1.85, 16.72, 29.74], [0.01, 17.93, 28.52], [0.01, 15.5, 28.52], [1.85, 16.72, 27.3], [1.85, 14.28, 27.3], [0.01, 15.5, 26.09], [0.01, 17.93, 26.09], [1.85, 14.28, 24.88], [1.85, 16.72, 24.86], [0.01, 17.93, 23.63], [0.01, 15.5, 23.64], [1.85, 16.71, 22.4], [1.85, 14.3, 22.46], [0.01, 15.5, 21.15], [0.01, 17.94, 21.22], [1.85, 14.27, 20.11], [1.84, 16.76, 19.96], [0.01, 10.63, 30.96], [0.01, 8.2, 30.96], [1.85, 9.41, 29.74], [1.85, 11.85, 29.74], [0.01, 13.07, 28.52], [0.01, 10.63, 28.52], [1.85, 11.85, 27.3], [1.85, 9.41, 27.3], [0.01, 10.63, 26.09], [0.01, 13.07, 26.09], [1.85, 9.41, 24.85], [1.85, 11.85, 24.86], [0.01, 13.07, 23.64], [0.01, 10.63, 23.63], [1.85, 11.86, 22.43], [1.85, 9.44, 22.37], [0.01, 10.66, 21.15], [0.01, 13.09, 21.24], [1.84, 9.44, 19.86], [1.84, 11.91, 20.02], [0.01, 5.76, 30.96], [0.01, 3.33, 30.96], [1.85, 4.55, 29.74], [1.85, 6.98, 29.74], [0.01, 8.2, 28.52], [0.01, 5.76, 28.52], [1.85, 6.98, 27.3], [1.85, 4.55, 27.3], [0.01, 5.76, 26.09], [0.01, 8.2, 26.09], [1.85, 4.55, 24.85], [1.85, 6.98, 24.9], [0.01, 8.2, 23.63], [0.01, 5.77, 23.65], [1.85, 6.99, 22.51], [1.85, 4.57, 22.38], [0.01, 5.76, 21.15], [0.01, 8.23, 21.23], [1.85, 4.52, 19.9], [1.85, 7.0, 20.22]], "largest_force_eV_per_A": 0.061}, "run_times": ["structure search with the learned potential PET-MAD and D3 (116 atoms): 171 s on 16 vCPUs (AMD EPYC).", "r²SCAN+rVV10 relaxation of a slab in our DFT code, 5 runs (36 to 116 atoms): 45 to 4,034 s each on 16 vCPUs (AMD EPYC, Intel Xeon).", "r²SCAN+rVV10 single point of a slab in our DFT code, 2 runs (116 atoms): 650 to 881 s each on 60 vCPUs (Intel Xeon).", "r²SCAN+rVV10 single point of a slab in our DFT code, 3 runs (36 to 80 atoms): 42 to 216 s each on 16 vCPUs (AMD EPYC, Intel Xeon)."]}